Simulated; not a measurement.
{"formula": "Mg2MnSbO6", "space_group": "P1", "property": "surface energy and band edges", "of": {"face": "(0 1 1)", "terminations": ["O, with Mn at 0.45 Å, O at 0.93 Å and Mg at 1.30 Å beneath it as cut", "O, with Mg at 0.33 Å, O at 0.66 Å and Sb at 1.16 Å beneath it as cut"]}, "method": {"name": "r²SCAN+U (U = 1.7 eV on Mn) on a slab", "program": "dft"}, "notes": ["The cut breaks 12.0 Mg–O (2.03 to 2.34 Å), 8.0 Mn–O (1.93 to 2.31 Å) and 4.0 Sb–O (2.04 Å) bonds per nm², for the two new faces together.", "The slab's two sides differ, so its energy and stress are their means, and any pair of numbers is in the order of the terminations.", "With a U, the d or f electrons at a face may have several states, and no other was sought.", "The slab is bare and stoichiometric. A learned potential (PET-OMat) chose its cut.", "The values leave out spin–orbit coupling.", "The remaining notes are on the crystal's structure and ground state.", "In our tests on oxides, the gap in r²SCAN with a U missed measured ones by 0.5 eV on average, and was about as often too wide as too narrow.", "r²SCAN+U can choose the wrong magnetic order, or give one to a crystal that really has none."], "caution": "Some of these results are doubtful; see the notes after them.", "structure": {"cell": {"a": 5.055, "b": 5.168, "c": 5.387, "alpha": 62.7, "beta": 89.8, "gamma": 61.85}, "sites": [["Mg", "1a", 0, 0, 0], ["Mg", "1a", 0.489, 0.0121, 0.4915], ["Mn", "1a", 0.2791, 0.4364, 0.8679], ["Sb", "1a", 0.7853, 0.427, 0.3775], ["O", "1a", 0.0717, 0.2542, 0.1622], ["O", "1a", 0.1757, 0.2538, 0.6681], ["O", "1a", 0.4016, 0.5271, 0.1578], ["O", "1a", 0.5609, 0.5343, 0.6638], ["O", "1a", 0.6958, 0.8909, 0.1874], ["O", "1a", 0.8801, 0.9565, 0.654]], "relaxed_in": "r²SCAN+U (U = 1.7 eV on Mn)", "starting_structure": "a calculated one from the Alexandria database", "slab": {"atoms": 100, "thickness_A": 21.3, "surface_cell": {"a": 5.49, "b": 9.14, "gamma": 83.4}}}, "values": {"mean_surface_energy_J_per_m2": null, "ionisation_energy_eV": null, "electron_affinity_eV": null}, "ground_state": {"method": "r²SCAN+U", "program": "dft", "energy_above_hull_meV_per_atom": 30, "magnetic_order": "antiferromagnetic"}, "notes_on_the_results": {"notes": ["As cut, the slab has an electric field inside, from a polar cut or from charge that passes between its sides, and it wasn't relaxed. Another termination of this face needn't have one. Such a field tilts a slab's levels, and makes its energy depend on its thickness. So its figures are unreliable, and none is given as a value.", "The remaining notes are on the crystal's structure and ground state.", "Learned potentials relaxed some other structures of this formula and put them higher, and DFT didn't calculate them, so one may still be lower."], "on_the_method": {"known_error": "None applies, since it gives no value."}}, "run_times": {"this_property": ["The learned potential PET-OMat, first guess at the structure, which DFT may not use (20 atoms): 13 s on 4 vCPUs (Intel Xeon).", "The learned potential PET-OMat, screening and relaxations of candidate slabs, 6 runs: from 61 s (at most 96 atoms, 1 face) to 4.2 min (at most 96 atoms, 12 faces) on 16 vCPUs, summing to 12 min.", "r²SCAN+U single point, 25 runs (spin-polarised): from 6 s (20 atoms, 48 k-points) to 50 min (100 atoms, 77 k-points, cell with vacuum) on 16 vCPUs, summing to 3.9 h.", "r²SCAN+U relaxation in a fixed cell, 7 runs (spin-polarised): from 39 s (20 atoms, 72 k-points, 6 steps) to 12 min (40 atoms, 480 k-points, 6 steps) on 16 vCPUs, summing to 39 min.", "HSE06 single point with band energies (20 atoms, 32 k-points, bands at 1 k-point, spin-polarised): 80 s on 16 vCPUs (AMD EPYC).", "r²SCAN+U single point with band energies (20 atoms, 32 k-points, bands at 1 k-point, spin-polarised): 26 s on 4 vCPUs (Intel Xeon).", "HSE06 single point (80 atoms, 12 k-points, spin-polarised, cell with vacuum): 6.3 h on 32 vCPUs (Intel Xeon).", "Together these used 276 vCPU-hours.", "These runs were for 5 cuts of its faces together."]}}